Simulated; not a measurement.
{"material": "amorphous Ga₅₂Zn₄₈ oxide", "family": "amorphous oxide semiconductors", "design": {"base": "Ga", "second": "Zn", "second_percent": 48, "third": null, "third_percent": 0, "fourth": null, "fourth_percent": 0}, "nominal_atomic_percent": {"Ga": 23.01, "O": 55.75, "Zn": 21.24}, "method": "The learned potential PET-MAD-S 1.6 cooled 6 melts of about 100 atoms (starting temperature 2800 to 3400 K) at 62 to 74 K/ps, with its pressure corrected to DFT's, to 45% of their starting temperature, and then to 300 K in a few ps. r²SCAN+rVV10 then relaxed each glass's atoms and volume at 0 K. Springs kept the hot anions from pairing. So fast a quench leaves more disorder than a real glass has, and the composition may really crystallise or unmix. VASP then calculated the cells in r²SCAN+rVV10 at one k-point, without spin. A cell counts as relaxed if no force is over 0.15 eV/Å. A learned potential proposes how the ions follow a strain or a field, and directions in which it slides are pinned. That can leave one cell's modulus a fifth too high. The moduli are Voigt's averages, an upper bound. Neighbours are counted within 1.32 times the cation's usual distance to its three nearest anions, and their means are over the cations. The mean bond length averages each kind of bond's median. The formation energy is from the elements' crystals and molecules, whose runs had their own cutoff and k-meshes, with no correction. The electrons' responses are plain r²SCAN's. ε∞ is from our DFT code, by perturbation theory on a 3×3×3 mesh, with the cells as VASP had relaxed them. The ions' part of κ is VASP's, with Born charges from a finite field at one k-point. The spectrum is VASP's, of independent electrons on a 3×3×3 mesh, with the empty bands raised by HSE06's shift. Tauc's line is fitted where α is 30,000 to 200,000 per cm, and no gap is given where it ends well below the cells' lowest transitions. The index is at 633 nm, from our DFT code's ε∞, with that spectrum's dispersion.", "check_against_measurements": {"summary": "Against measurements on dense films and bulk glasses of oxides and oxynitrides, this method's mean error, and its root-mean-square error in a change, were: density 1% low and 5% (45 cases); Young's modulus 18% low and 21% (29 cases); index 1% high and 3% (34 cases); dielectric constant κ 3% low and 37% (76 cases); Tauc gap 13% low and 23% (31 cases, and 1 with no value). Over amorphous materials of all sorts, they were 1% high and 2% for 50 bond lengths, and 1% high and 13% for 53 coordination numbers. No formation energy or thermal conductivity was compared. Those cases had ε∞ from VASP's finite field at one k-point, so the index and κ with our DFT code's ε∞ haven't been compared with measurements.", "properties": {"density": {"bar": "met", "least_change_taken_as_resolved": "12%"}, "Young's modulus": {"bar": "missed, with an error in a change of 21% (23% among films), against a bar of 11% and 64% for predicting no change", "least_change_taken_as_resolved": "26%"}, "refractive index": {"bar": "missed, with an error in a change of 4.1% among films, against a bar of 3.5% and 19% for predicting no change", "least_change_taken_as_resolved": "7%"}, "dielectric constant κ": {"bar": "missed, with an error in a change of 37% (45% among films), against a bar of 15% and 90% for predicting no change", "least_change_taken_as_resolved": "57%"}, "mean bond length": {"bar": "missed, with an error in a change of 2.7% among films, against a bar of 2% and 22% for predicting no change", "least_change_taken_as_resolved": "4%"}, "mean coordination number": {"bar": "missed, with an error in a change of 13% (15% among films), against a bar of 10% and 69% for predicting no change", "least_change_taken_as_resolved": "17%"}}}, "density_g_per_cm3": {"mean": 5.268, "standard_error": 0.064, "cells": 6}, "youngs_modulus_gpa": {"mean": 98.242, "standard_error": 3.033, "cells": 6}, "refractive_index": {"mean": 1.963, "standard_error": 0.012, "cells": 4}, "static_dielectric_constant": {"mean": 12.026, "standard_error": 0.719, "cells": 4}, "mean_coordination": {"mean": 4.391, "standard_error": 0.037, "cells": 6}, "mean_bond_length_angstrom": {"mean": 1.934, "standard_error": 0.005, "cells": 6}, "formation_energy_ev_per_atom": {"mean": -1.801, "standard_error": 0.004, "cells": 6}, "reuss_lower_bound_on_youngs_modulus_gpa": 93.192, "neighbours": {"Ga": {"O": {"number": 4.493, "median_distance_angstrom": 1.883}}, "O": {"Ga": {"number": 1.851, "median_distance_angstrom": 1.883}, "Zn": {"number": 1.636, "median_distance_angstrom": 1.993}}, "Zn": {"O": {"number": 4.281, "median_distance_angstrom": 1.993}}}, "notes_on_the_results": {"remarks": ["HSE06's highest filled and lowest empty levels at Γ, which may be a defect's, lie 2.85, 3.06, 2.95, 2.98 eV apart in the cells. It puts the six levels on each side of the gap 1.30 eV further apart, on average, than r²SCAN does.", "No Tauc gap is given, since the fitted line ends below the cells' lowest transitions.", "The cells' own indices are 1.990, 1.932, 1.966, 1.963, and those cells' mean density is 5.235 g/cm³."]}, "run_times": ["r²SCAN response to a field in our DFT code, 4 runs (97 to 104 atoms): 24 to 28 s each on one H100."]}